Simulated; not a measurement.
{"formula": "VW2Mn5B2", "space_group": "P4/mbm", "property": "electric field gradients and quadrupole couplings", "method": {"name": "r²SCAN", "program": "dft", "known_error": "In our tests on 74 crystals, none a known magnet or with a U, 83 quadrupole couplings lay typically 10% from the measured ones, but small ones can be far off, and in four salts with nearly degenerate d orbitals Fe's Mössbauer splittings were mostly 1.6 to 3 times too large."}, "notes": ["The gradients are for atoms at rest. Vzz is the tensor's principal value of largest size. A coupling is the size of eQVzz/h, for the isotope's tabulated quadrupole moment Q (Stone, IAEA, INDC(NDS)-0833, 2021). A site's number counts its element's sites in the structure's order.", "Spin–orbit coupling is left out, which can move the gradients at and beside W. In our tests it moved some heavy elements' by next to nothing, and Bi's in Bi₂Se₃ by over half.", "We haven't compared a gradient at W with measurement, so the known error doesn't cover it.", "The gradients are those of the magnetic state, whose order, uneven filling of the orbitals or slight distortion can give a site a gradient or an asymmetry that the structure's symmetry forbids. Where it makes a site's atoms differ, the largest is given. An NQR line leaves out the hyperfine field of that order, which would split it.", "The remaining notes are on the crystal's structure and ground state.", "r²SCAN can give a metal moments that are too large, or that the real one lacks, and can choose the wrong order."], "caution": "Some of these results are doubtful; see the notes after them.", "values": {"sites": {"V": {"Vzz_1e21_V_per_m2": -3.06, "asymmetry": 0.0, "isotope": "51V", "quadrupole_coupling_size_MHz": 3.85, "highest_NQR_line_MHz": 0.824}, "W": {"Vzz_1e21_V_per_m2": -12.3, "asymmetry": 0.88}, "Mn1": {"Vzz_1e21_V_per_m2": 4.38, "asymmetry": 0.84, "isotope": "55Mn", "quadrupole_coupling_size_MHz": 34.9, "highest_NQR_line_MHz": 9.48}, "Mn2": {"Vzz_1e21_V_per_m2": 2.55, "asymmetry": 0.98, "isotope": "55Mn", "quadrupole_coupling_size_MHz": 20.3, "highest_NQR_line_MHz": 5.4}, "B": {"Vzz_1e21_V_per_m2": -0.36, "asymmetry": 0.42, "Vzz_axis": "along c", "isotope": "11B", "quadrupole_coupling_size_MHz": 0.352, "highest_NQR_line_MHz": 0.181}}}, "structure": {"cell": {"a": 8.599, "c": 2.905}, "sites": [["V", "2a", 0, 0, 0], ["W", "4g", 0.1763, 0.6763, 0], ["Mn", "2c", 0, 0.5, 0.5], ["Mn", "8j", 0.0675, 0.2143, 0.5], ["B", "4g", 0.3783, 0.8783, 0]], "relaxed_in": "r²SCAN", "starting_structure": "a calculated one from the Alexandria database"}, "ground_state": {"method": "r²SCAN", "program": "dft", "energy_above_hull_meV_per_atom": 133, "magnetic_order": "ferrimagnetic"}, "notes_on_the_results": {"notes": ["By Löwdin's projections, B's p orbital along the axis of Vzz holds 0.94 electrons, and the two across it 0.97 each on average. These counts move charge from anions to cations, so they compare only between sites with like neighbours, and to about 0.03 electron. In our tests an imbalance of under 0.2 electron followed the gradient poorly.", "At V, W, Mn1 and Mn2, a coarser mesh of k-points may change the gradient by up to a quarter, or by 0.04 × 10²¹ V/m² where it is small.", "Where the asymmetry is near 1, Vzz's sign and axis say little."]}, "run_times": {"this_property": ["r²SCAN single point with electric field gradients, 2 runs (20 atoms, spin-polarised): 66 s (384 k-points) and 2.9 min (864 k-points) on 16 vCPUs (Intel Xeon).", "r²SCAN single point (20 atoms, 384 k-points, spin-polarised): 40 s on 16 vCPUs (AMD EPYC).", "Together these used 75 vCPU-minutes."]}}